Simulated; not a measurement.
{"formula": "YGeBi", "space_group": "Cmcm", "property": "plasma frequency and Fermi velocity", "method": {"name": "r²SCAN+rVV10", "program": "The DFT code and BoltzTraP2 26.3.1", "known_error": "In our tests on 28 metals, its plasma frequencies missed the measured ones by 13% in the median and were mostly too high, most of all in the magnets Fe and FeSn, at 1.7 and 2.6 times the measured."}, "notes": ["BoltzTraP2 interpolated the bands from 4232 irreducible k-points. The sums over the Fermi surface are at 300 K, without spin–orbit coupling. The plasma frequency is Drude's, unscreened. All electrons are taken to have one mean free path λ, which isn't calculated. Correlations that make electrons heavier are left out."], "structure": {"cell": {"a": 4.438, "b": 16.52, "c": 4.141}, "sites": [["Y", "4c", 0, 0.0947, 0.25], ["Ge", "4c", 0, 0.4507, 0.25], ["Bi", "4c", 0, 0.7465, 0.25]], "relaxed_in": "r²SCAN+rVV10", "starting_structure": "a calculated one from the Alexandria database"}, "values": {"plasma_frequency_eV": 5.54, "rms_fermi_velocity_1e5_m_per_s": 10.1, "resistivity_times_mean_free_path_1e-16_ohm_m2": 18.5, "lowest_plasma_frequency_eV": 2.37, "highest_plasma_frequency_eV": 6.84, "resistivity_times_mean_free_path_along_best_axis_1e-16_ohm_m2": 13.8, "resistivity_times_mean_free_path_along_worst_axis_1e-16_ohm_m2": 57.7}, "ground_state": {"method": "r²SCAN+rVV10", "program": "dft", "energy_above_hull_meV_per_atom": 82, "magnetic_order": "none"}, "notes_on_the_results": {"notes": ["The plasma frequency is 6.84 eV along a, 6.30 along c and 2.37 along b, with a root mean square of 5.54. On their own k-mesh, these sums have 0.29 states per eV and atom at the Fermi level.", "The resistivity times λ is 13.8 × 10⁻¹⁶ Ω m² along c, 13.9 along a and 57.7 along b, with a harmonic mean of 18.5."]}, "run_times": {"this_property": ["r²SCAN+rVV10 single point with band energies (6 atoms, 320 k-points, bands at 88 k-points): 18 s on 4 vCPUs (AMD EPYC).", "r²SCAN+rVV10 single point with band energies, 9 runs (6 atoms, 320 k-points): from 8 s (bands at 320 k-points) to 25 s (bands at 2,116 k-points) on 16 vCPUs (AMD EPYC), summing to 2.2 min.", "BoltzTraP2, band interpolation and Boltzmann transport, 4 runs (6 atoms): from 7 s (4 bands, 88 irreducible k-points) to 17 s (4 bands, 1,573 irreducible k-points) on 4 vCPUs (AMD EPYC), summing to 43 s.", "BoltzTraP2, band interpolation and Boltzmann transport (6 atoms, 5 bands, 4,232 irreducible k-points): 56 s on 32 vCPUs (AMD EPYC).", "Together these used 69 vCPU-minutes."]}}